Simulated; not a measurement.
{"formula": "KAgMnBr4", "space_group": "P2_1/m", "property": "refractive index and optical absorption", "method": {"name": "r²SCAN+U+rVV10 by independent particles, moved to HSE06's gap, without excitons, local fields, phonons or spin–orbit coupling", "program": "dft", "known_error": "We have no test on magnets, and in our tests on 54 other crystals with direct gaps over 1.2 eV, it missed the refractive index measured below the gap by 3% on average."}, "notes": ["In a magnet one shift for all transitions is crude, and those within an ion's own shell, which colour many such crystals, are missing.", "The onsets share the error of HSE06's gap. We have no test on such magnets, and in our tests on 44 magnetic insulators of 3d metals HSE06 missed the measured gap by 0.7 eV on average.", "The remaining notes are on the crystal's structure and ground state.", "In our tests on five chlorides and bromides, the gap in r²SCAN with a U was up to 1.5 eV too narrow.", "r²SCAN+U+rVV10 can choose the wrong magnetic order, or give one to a crystal that really has none."], "values": {"refractive_index_at_long_wavelengths": 1.85, "electronic_permittivity": 3.43, "refractive_index_at_589_nm": 1.89, "refractive_index_at_589_nm_by_polarisation": {"along b": 1.88, "at 38° from a": 1.88, "at 24° from c": 1.92}, "birefringence_at_long_wavelengths": 0.042, "birefringence_at_589_nm": 0.044, "abbe_number": 28, "onset_of_direct_absorption_at_1_per_μm_eV": 4.22, "onset_above_band_gap_eV": 0.34, "onset_of_direct_absorption_at_10_per_μm_eV": 5.07, "direct_absorption_at_589_nm_per_μm": 0, "efficiency_of_an_ideal_solar_cell_0.5_μm_thick_by_direct_absorption_percent": 0.0}, "structure": {"cell": {"a": 6.545, "b": 7.396, "c": 8.855, "beta": 104.01}, "sites": [["K", "2e", 0.2162, 0.25, 0.0522], ["Ag", "2e", 0.1729, 0.25, 0.5274], ["Mn", "2e", 0.7652, 0.25, 0.6717], ["Br", "2e", 0.513, 0.25, 0.4118], ["Br", "2e", 0.6303, 0.25, 0.9099], ["Br", "4f", 0.0407, -0.0012, 0.7211]], "relaxed_in": "r²SCAN+U+rVV10 (U = 1.7 eV on Mn)", "starting_structure": "a calculated one from the Alexandria database"}, "ground_state": {"method": "r²SCAN+U+rVV10", "program": "dft", "energy_above_hull_meV_per_atom": 70, "magnetic_order": "antiferromagnetic"}, "notes_on_the_results": {"notes": ["Every transition is moved up by 0.74 eV, which makes the least direct gap 3.88 eV, as in HSE06. That is also its band gap.", "The transition across r²SCAN+U+rVV10's least direct gap, at Γ, is weak: its Kane energy 2|p|²/m is 0.28 eV, as a mean over polarisations. The first transition at that point whose mean Kane energy is 1 eV or more lies 0.27 eV higher.", "Direct absorption that is under 1 per μm, but can still matter in a thick piece, begins at the least direct gap of 3.88 eV.", "Some polarisation reaches 1 per μm at 4.17 eV, and at 4.50 eV all of them do, a spread of 0.33 eV. The first polarisation lies at 3° from a and the last nearly perpendicular to the ab plane, 81° apart.", "Up to 11 eV, the mean ε₂, smoothed by 0.1 eV, has a peak of 5.1 at 8.2 eV."]}, "run_times": {"this_property": ["HSE06 single point with band energies (14 atoms, 18 k-points, bands at 7 k-points, spin-polarised): 94 s on 16 vCPUs (Intel Xeon).", "r²SCAN+U+rVV10 single point with independent-particle optics (14 atoms, 90 k-points, 155 bands, k·p interpolation between the k-points, spin-polarised): 2.9 min on 16 vCPUs (Intel Xeon).", "r²SCAN+U+rVV10 single point with independent-particle optics (14 atoms, 90 k-points, 1 k-point for the optics, 41 empty bands, spin-polarised): 2.3 min on 16 vCPUs (Intel Xeon).", "Together these used 1.8 vCPU-hours."]}}